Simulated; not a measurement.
{"formula": "YAl8", "space_group": "I4/mmm", "property": "plasma frequency and Fermi velocity", "method": {"name": "r²SCAN", "program": "The DFT code and BoltzTraP2 26.3.1", "known_error": "In our tests on 28 metals, its plasma frequencies missed the measured ones by 13% in the median and were mostly too high, most of all in the magnets Fe and FeSn, at 1.7 and 2.6 times the measured."}, "notes": ["BoltzTraP2 interpolated the bands from 2112 irreducible k-points. The sums over the Fermi surface are at 300 K, without spin–orbit coupling. The plasma frequency is Drude's, unscreened. All electrons are taken to have one mean free path λ, which isn't calculated. Correlations that make electrons heavier are left out."], "structure": {"cell": {"a": 8.776, "c": 4.149}, "sites": [["Y", "2a", 0, 0, 0], ["Al", "8h", 0.3214, 0.3214, 0], ["Al", "8i", 0.3445, 0, 0]], "relaxed_in": "r²SCAN", "starting_structure": "a calculated one from the Alexandria database"}, "values": {"plasma_frequency_eV": 6.15, "rms_fermi_velocity_1e5_m_per_s": 8.07, "resistivity_times_mean_free_path_1e-16_ohm_m2": 11.5, "lowest_plasma_frequency_eV": 6.11, "highest_plasma_frequency_eV": 6.22, "resistivity_times_mean_free_path_along_best_axis_1e-16_ohm_m2": 11.3, "resistivity_times_mean_free_path_along_worst_axis_1e-16_ohm_m2": 11.7}, "ground_state": {"method": "r²SCAN", "program": "dft", "energy_above_hull_meV_per_atom": 123, "magnetic_order": "none"}, "notes_on_the_results": {"notes": ["The plasma frequency is 6.11 eV in the ab plane and 6.22 along c, with a root mean square of 6.15. On their own k-mesh, these sums have 0.39 states per eV and atom at the Fermi level.", "The resistivity times λ is 11.3 × 10⁻¹⁶ Ω m² in the ab plane and 11.7 along c, with a harmonic mean of 11.5."]}, "run_times": {"this_property": ["r²SCAN single point with band energies (9 atoms, 320 k-points, bands at 78 k-points): 17 s on 4 vCPUs (Intel Xeon).", "r²SCAN single point with band energies, 8 runs (9 atoms, 320 k-points): from 5 s (bands at 134 k-points) to 31 s (bands at 828 k-points) on 16 vCPUs (Intel Xeon), summing to 95 s.", "BoltzTraP2, band interpolation and Boltzmann transport, 5 runs (9 atoms, 7 bands): from 13 s (134 irreducible k-points) to 46 s (2,112 irreducible k-points) on 4 vCPUs (AMD EPYC), summing to 1.8 min.", "Together these used 33 vCPU-minutes."]}}